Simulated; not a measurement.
{"formula": "FeTe2", "space_group": "Pnnm", "property": "relaxed structure and formation energy", "method": {"name": "r²SCAN", "program": "dft", "known_error": "On compounds other than oxides and halides in our tests, it missed measured formation enthalpies by 0.06 eV per atom and volumes by 1.6% on average. Its competing phases and elements may have used any of our builds. Put on one zero, their energies agreed within 0.13 meV per atom in nine of ten, but about one magnetic run in fifty ended in another state."}, "notes": ["A learned potential took the relaxation's first steps, and DFT finished it. No distortion of lower symmetry was looked for, except any that an order of spins or orbitals brings, so the crystal may be unstable against one.", "The values with spin–orbit coupling rest on a further run, with no atom moved. All the others leave it out.", "The hull is built from a list of measured and predicted phases of these elements, in the same method. Most of those were relaxed by a learned potential and then loosely by DFT, which in a few left the potential's cell as it was.", "In our tests the cohesive energies of 22 transition metals missed by 0.4 eV per atom on average, and a compound carries its elements' errors in proportion.", "The formation energy is relative to ferromagnetic bcc Fe and trigonal Te."], "caution": "Some of these results are doubtful; see the notes after them.", "values": {"formation_energy_eV_per_atom": -0.065, "energy_above_hull_meV_per_atom": 25, "cohesive_energy_eV_per_atom": 3.13, "band_gap_eV": 0.43, "gap_is_direct": false, "least_direct_gap_eV": 0.9, "density_g_per_cm3": 8.13, "volume_Å3_per_atom": 21.19, "magnetic_order": "none", "formation_energy_with_spin_orbit_eV_per_atom": -0.056, "band_gap_with_spin_orbit_eV": 0.41, "least_direct_gap_with_spin_orbit_eV": 0.96, "dimensions_of_bonding": 3, "is_polar": false, "nearest_neighbours_Å": {"Fe–Te": 2.55}, "neighbours": {"Fe": "6 Te (2 at 2.55 and 4 at 2.57 Å) [FeTe₆ octahedron, angles 82 to 98°]", "Te": "3 Fe (1 at 2.55 and 2 at 2.57 Å) and 1 Te at 2.91 Å"}, "shortest_distances_of_other_pairs_Å": {"Fe–Fe": 3.88}, "lowest_mixture_of_other_formulas": [{"formula": "FeTe", "space_group": "Cmme", "share_of_atoms": 0.667, "formation_energy_eV_per_atom": -0.134, "structure_is_from": "the Materials Project"}, {"formula": "Te", "share_of_atoms": 0.333}], "energy_above_that_mixture_meV_per_atom": 25}, "measured": ["The measured hardness is 2.45 GPa, a Vickers hardness, the low end of 2.45–2.91 GPa, on a natural mineral (quoted by the Handbook of Mineralogy).", "The measured heat capacity is 24.55 J/(K·mol of atoms), at 298.15 K, by calorimetry (Westrum et al., The Journal of Chemical Physics, 1959).", "The measured standard entropy is 33.39 J/(K·mol of atoms), at 298.15 K, from heat capacities above 5 K (Westrum et al., The Journal of Chemical Physics, 1959).", "The measured asymmetry of the field gradient of its Fe atoms is 0.2 ± 0.1, at 4.2 K, by Mössbauer spectroscopy in a field, on a polycrystal (Stanek and Fornal, Nukleonika, 2004).", "The measured quadrupole splitting of its Fe atoms is 0.52 mm/s, at room temperature, by Mössbauer spectroscopy, on a polycrystal (Stanek and Fornal, Nukleonika, 2004).", "Measured: band gap 0.92 eV (marcasite, polycrystal, thermal gap, from data above 600 K).", "Measured: band gap 0.92 eV (thermal gap).", "Measured: cohesive energy 3.02 eV per atom (atomization enthalpy at 298 K, from formation enthalpy).", "Measured: density 8.094 g/cm³ (300 K).", "Measured: density 8.094 g/cm³ (frohbergite, X-ray).", "Measured: formation enthalpy -17.3 kcal/mol, or -0.25 eV/atom (ε, 298 K).", "Measured: formation enthalpy -17.2 kcal/mol (298 K).", "Measured: formation enthalpy -17.3 kcal/mol (ε, 298 K).", "Measured: volume 21.44 Å³/atom (diffraction)."], "structure": {"cell": {"a": 5.246, "b": 6.246, "c": 3.88}, "sites": [["Fe", "2a", 0, 0, 0], ["Te", "4g", 0.2241, 0.363, 0]], "relaxed_in": "r²SCAN", "before_relaxation": {"source": "a calculated one from the Materials Project", "space_group": "Pnnm", "cell": {"a": 5.244, "b": 6.243, "c": 3.874}, "sites": [["Fe", "2a", 0, 0, 0], ["Te", "4g", 0.2243, 0.3628, 0]]}}, "notes_on_the_results": {"notes": ["With a gap as narrow as this crystal's, r²SCAN can put the wrong valley lowest, as it does in Ge.", "Through its 6 Te, Fe shares edges with 2 Fe, and corners with 8 Fe (Fe–Te–Fe 124°).", "Another structure of this formula, one from the Materials Project in space group Pa-3, lies 23 meV per atom above the crystal.", "The relaxed crystal is itself among the listed phases, one from the Materials Project, and the Materials Project or the COD lists a sample in its space group.", "This is the lowest state found from seven collinear starts. With the two compared states relaxed and with the full k-points, the best magnetic state is antiferromagnetic, with moments of up to 3.1 μB, and lies 12.9 meV per Fe higher.", "The band gap is indirect, from a point near k = (0.29, 0, 0) to the zone-boundary point k = (0, 0.5, 0.5). The least direct gap lies at a point near k = (0.19, 0, 0). Here k is in the reciprocal axes of the conventional cell.", "In r²SCAN, a gap as narrow as this crystal's is often half the real one, or less."]}, "run_times": {"relaxation_and_ground_state": ["The learned potential PET-OMat, first guess at the structure, which DFT may not use (6 atoms): 9 s on 4 vCPUs (AMD EPYC).", "r²SCAN single point, 11 runs: from 6 s (6 atoms, 90 k-points) to 41 s (12 atoms, 5×5×5 k-mesh, spin-polarised, light settings) on 4 vCPUs (Intel Xeon), summing to 3.0 min.", "r²SCAN single point, 3 runs (spin-polarised): from 8 s (12 atoms, 112 k-points, light settings) to 19 s (12 atoms, 120 k-points, light settings) on 16 vCPUs, summing to 44 s.", "r²SCAN relaxation (6 atoms, 144 k-points, 6 steps): 14 s on 4 vCPUs (Intel Xeon).", "r²SCAN relaxation (6 atoms, 280 k-points, spin-polarised, 7 steps): 16 s on 16 vCPUs (Intel Xeon).", "r²SCAN single point with band energies, 3 runs (6 atoms, 200 k-points): from 7 s (bands at 7 k-points) to 11 s (bands at 178 k-points) on 4 vCPUs (Intel Xeon), summing to 26 s.", "r²SCAN+SOC single point with band energies (6 atoms, 90 k-points, bands at 16 k-points): 15 s on 4 vCPUs (Intel Xeon).", "Together these used 32 vCPU-minutes."]}}